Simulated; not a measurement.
{"formula": "MgPtO3", "space_group": "R3c", "property": "dielectric response", "method": {"name": "r²SCAN perturbation theory, at 0 K", "program": "dft", "known_error": "In our tests against measurements, in r²SCAN, electronic permittivities over 5, in transition metals' compounds, were typically 16% too high (12 crystals), and static ones under 20 in those compounds were 13% off (10, mostly measured at room temperature)."}, "notes": ["The indices and the reflectance, at normal incidence, hold well below the gap and above the vibrations, and the polarisability is by Clausius and Mossotti's relation. A single permittivity is a mean over directions, and the single index and the reflectance follow from the mean electronic permittivity. The principal indices are listed lowest first, and the birefringence is their spread.", "Tensors have x along a and y in the plane of a and b, and a Born tensor is that of the atom at its site's listed position, with a row for each direction of the field.", "The listed frequencies are harmonic, at Γ and transverse, with each degenerate set given once. Stability away from Γ wasn't calculated.", "The static permittivity is for a cell that keeps its shape, so it leaves out any part from a piezoelectric strain.", "The values leave out spin–orbit coupling.", "The remaining notes are on the crystal's structure and ground state.", "In our tests on compounds of Rh, Ir, Pd, Pt or Au with oxygen or a halogen, the gap in r²SCAN was typically 30 to 50% narrower than HSE06's, which may itself be too wide."], "caution": "Some of these results are doubtful; see the notes after them.", "structure": {"cell": {"a": 5.149, "c": 13.722}, "sites": [["Mg", "6a", 0, 0, 0], ["Pt", "6a", 0, 0, 0.2027], ["O", "18b", 0.0348, 0.3631, 0.273]], "relaxed_in": "r²SCAN", "starting_structure": "a calculated one from the Open Quantum Materials Database"}, "values": {"static_permittivity": 11.4, "electronic_permittivity": 8.14, "ionic_permittivity": 3.27, "refractive_index": 2.85, "principal_refractive_indices": [2.808, 2.808, 2.941], "birefringence": 0.133, "reflectance_below_the_gap": 0.231, "electronic_polarisability_Å3_per_formula_unit": 8.83, "static_permittivity_tensor": [[10.9, 0, 0], [0, 10.9, 0], [0, 0, 12.4]], "electronic_permittivity_tensor": [[7.89, 0, 0], [0, 7.89, 0], [0, 0, 8.65]], "born_charges_e": [{"site": "Mg", "mean": 2.05, "tensor": [[2.07, 0.12, 0], [-0.12, 2.07, 0], [0, 0, 2.02]]}, {"site": "Pt", "mean": 2.8, "tensor": [[2.6, 1.38, 0], [-1.38, 2.6, 0], [0, 0, 3.2]]}, {"site": "O", "mean": -1.62, "tensor": [[-0.82, -0.11, 0.15], [-0.09, -2.29, -1.22], [0.24, -1.19, -1.74]]}], "infrared_active_frequencies_cm-1": [213, 274, 287, 334, 370, 381, 399, 515, 524, 575, 585, 614, 643], "permittivity_that_each_adds": [0.03, 0.13, 0.28, 0.0, 0.06, 0.24, 0.13, 0.17, 0.36, 0.39, 0.71, 0.75, 0.03], "other_optical_frequencies_cm-1": [196, 360, 441, 584, 632], "highest_polar_longitudinal_frequency_cm-1": 679}, "ground_state": {"method": "r²SCAN", "program": "dft", "energy_above_hull_meV_per_atom": 21, "magnetic_order": "none"}, "notes_on_the_results": {"notes": ["The k-mesh may be coarse for the vibrations. It wasn't refined further, since a small error in their forces would change the static permittivity by under 4%.", "Of the 3.27 that the ions add to the mean permittivity, 0.75 comes from the vibration at 614 cm⁻¹ (kinetic energy 91% O), 0.71 from that at 585 cm⁻¹ (93% O) and 0.39 from that at 575 cm⁻¹ (87% O). The lowest vibration that adds 0.1 or more is at 274 cm⁻¹ (67% Mg, 17% O and 16% Pt), and adds 0.13. The polar vibrations' mean frequency, weighted by what each adds and taken over inverse squares, is 461 cm⁻¹.", "The lowest optical vibration's kinetic energy is 82% Pt and 15% Mg, and the highest one's 96% O."]}, "run_times": {"this_property": ["r²SCAN DFPT Γ-point phonons, permittivity and Born charges with their ground state (10 atoms, 162 k-points, further k-points of its own for the field's response): 2.0 min on 4 vCPUs (Intel Xeon 6975P-C)."]}}